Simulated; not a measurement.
{"formula": "GdNiBC", "space_group": "P4/nmm", "property": "Mössbauer parameters", "of": {"nucleus": "155Gd"}, "method": {"name": "r²SCAN", "program": "dft", "known_error": "In our tests its isomer shifts missed 17 measured ones by 0.02 mm/s on average, of a range of 0.7."}, "notes": ["The parameters are for atoms at rest. Velocities are for the γ ray of 86.5 keV. The coupling is eQVzz, for the ground level's tabulated quadrupole moment Q of +1270 mb (Stone, IAEA, INDC(NDS)-0833, 2021).", "The isomer shift is against a source in SmPd₃, from the density at the nucleus by a straight line that is fitted to the measured shifts of 17 sites. Thirteen of those sites are in closely related silicides, and none is in an oxide. In our tests on three metals, Vzz was 0.4 to 1.6 times the measured one.", "Spin–orbit coupling is left out, which can move the gradients at and beside Gd. In our tests it moved some heavy elements' by next to nothing, and Bi's in Bi₂Se₃ by over half.", "The gradients are those of the magnetic state, whose order, uneven filling of the orbitals or slight distortion can give a site a gradient or an asymmetry that the structure's symmetry forbids.", "The remaining notes are on the crystal's structure and ground state.", "r²SCAN can choose the wrong magnetic order in a metal."], "caution": "The crystal's structure or ground state is in some doubt; see the notes after the results.", "values": {"sites": {"Gd": {"isomer_shift_mm_per_s": 0.44, "quadrupole_coupling_mm_per_s": 3.76, "Vzz_1e21_V_per_m2": 8.55, "asymmetry": 0, "Vzz_axis": "along c (towards a neighbouring C)"}}}, "structure": {"origin_choice": 2, "cell": {"a": 3.618, "c": 7.527}, "sites": [["Gd", "2c", 0.25, 0.25, 0.3319], ["Ni", "2a", 0.75, 0.25, 0], ["B", "2c", 0.25, 0.25, 0.8588], ["C", "2c", 0.25, 0.25, 0.6602]], "relaxed_in": "r²SCAN", "starting_structure": "a calculated one, made by putting other elements into a structure from the Materials Project or the Crystallography Open Database and relaxing it with the learned potential PET-OMat"}, "ground_state": {"method": "r²SCAN", "program": "dft", "energy_above_hull_meV_per_atom": 0, "magnetic_order": "ferromagnetic", "kind_of_order_is_decided_in_this_method": false}, "notes_on_the_results": {"notes": ["No hyperfine field is given, since in our tests at Eu and Gd its contact part was 3 to 8 times the whole measured field.", "The remaining notes are on the crystal's structure and ground state.", "The magnetic order is undecided, since the lowest states are too close to rank with confidence."]}, "run_times": {"this_property": ["r²SCAN single point with electric field gradients, 2 runs (8 atoms, spin-polarised): 59 s (4,046 k-points) and 76 s (1,960 k-points) on 16 vCPUs (Intel Xeon)."]}}